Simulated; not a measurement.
{"formula": "LiFeWO4Cl", "space_group": "P2_1/m", "property": "effective masses", "method": {"name": "r²SCAN+U without spin–orbit coupling or phonons, as the bare bands' conductivity masses, averaged over each edge's carriers at 300 K", "program": "The DFT code and BoltzTraP2 26.3.1"}, "notes": ["A carrier's mass is the harmonic mean over directions.", "The distance to the next band is the least at one k-point, among the states within 0.1 eV of the edge.", "Spin–orbit coupling on its heavy atoms can change the masses markedly.", "The moments are held in their order, which a real crystal may have lost at 300 K. Another order, even of nearly the same energy, can halve or double a heavy mass.", "Values are capped at 50 mₑ. A heavier mass is only rough, and the interpolation's noise can make it far too light.", "These masses can depend strongly on the U, and with the same U two codes differed by a quarter in one of our tests. Real carriers in such a crystal may hop as small polarons, which are left out.", "The remaining notes are on the crystal's structure and ground state.", "In our tests on oxides, the gap in r²SCAN with a U missed measured ones by 0.5 eV on average, and was about as often too wide as too narrow.", "r²SCAN+U can choose the wrong magnetic order, or give one to a crystal that really has none."], "caution": "Some of these results are doubtful; see the notes after them.", "values": {"electron_mass_mₑ": 4.1, "electron_masses_by_direction_mₑ": {"along b": 2.6, "along c": 2.9, "normal to the bc plane": "over 50"}, "electron_density_of_states_mass_mₑ": 6.7, "effective_density_of_conduction_states_at_300_K_per_cm3": 4.4e+20, "distance_to_the_next_conduction_band_of_its_spin_eV": 0.0, "hole_mass_mₑ": 10, "hole_masses_by_direction_mₑ": {"along c": 3.5, "normal to the bc plane": "over 50", "along b": "over 50"}, "hole_density_of_states_mass_mₑ": 11, "effective_density_of_valence_states_at_300_K_per_cm3": 9.7e+20, "distance_to_the_next_valence_band_of_its_spin_eV": 0.0}, "structure": {"cell": {"a": 5.069, "b": 6.894, "c": 7.125, "beta": 91.98}, "sites": [["Li", "2a", 0, 0, 0], ["Fe", "2e", 0.3154, 0.25, 0.2509], ["W", "2e", 0.4999, 0.25, 0.7635], ["O", "2e", 0.2446, 0.25, 0.9312], ["O", "2e", 0.3515, 0.25, 0.538], ["O", "4f", 0.2963, 0.5393, 0.2053], ["Cl", "2e", 0.8088, 0.25, 0.2245]], "relaxed_in": "r²SCAN+U (U = 2.5 eV on Fe and 3 eV on W)", "starting_structure": "a calculated one from the Materials Project"}, "ground_state": {"method": "r²SCAN+U", "program": "dft", "energy_above_hull_meV_per_atom": 26, "magnetic_order": "antiferromagnetic"}, "notes_on_the_results": {"notes": ["Electrons: 2.57 mₑ along b, 2.94 along c and 280 normal to the bc plane, with a harmonic mean of 4.10. Their density-of-states mass, with all bands and valleys, is 6.71 mₑ. At the edge's own wavevector, the next band of its spin lies 0.01 eV higher. Among the states within 0.1 eV of the edge, that vertical distance falls to zero.", "Holes: 3.55 mₑ along c, 86 normal to the bc plane and 130 along b, with a harmonic mean of 9.98. Their density-of-states mass, with all bands and valleys, is 11.4 mₑ. At the edge's own wavevector, the next band of its spin lies 0.04 eV lower. Among the states within 0.1 eV of the edge, that vertical distance falls to zero.", "The magnetic cell is twice as large as the crystal's primitive cell. That folds the bands, so the next band can be the same one, brought from another wavevector."], "on_the_method": {"known_error": "We have no test on magnets or on bands as narrow as its electrons' and holes', whose masses depend strongly on the functional and the U, and whose real carriers often hop as small polarons."}}, "run_times": {"this_property": ["r²SCAN+U single point with band energies, 5 runs (32 atoms, 90 k-points, spin-polarised): from 66 s (bands at 36 k-points) to 4.2 min (bands at 320 k-points) on 16 vCPUs (Intel Xeon), summing to 12 min.", "BoltzTraP2, band interpolation and Boltzmann transport (32 atoms, 18 bands, 347 irreducible k-points): 6 s on 4 vCPUs (Intel Xeon).", "Together these used 3.1 vCPU-hours."]}}